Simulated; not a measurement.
{"formula": "SrGaSn", "space_group": "P-6m2", "property": "plasma frequency and Fermi velocity", "method": {"name": "r²SCAN", "program": "The DFT code and BoltzTraP2 26.3.1", "known_error": "In our tests on 28 metals, its plasma frequencies missed the measured ones by 13% in the median and were mostly too high, most of all in the magnets Fe and FeSn, at 1.7 and 2.6 times the measured."}, "notes": ["BoltzTraP2 interpolated the bands from 216 irreducible k-points. The sums over the Fermi surface are at 300 K, without spin–orbit coupling. The plasma frequency is Drude's, unscreened. All electrons are taken to have one mean free path λ, which isn't calculated. Correlations that make electrons heavier are left out."], "values": {"plasma_frequency_eV": 4.53, "rms_fermi_velocity_1e5_m_per_s": 7.88, "resistivity_times_mean_free_path_1e-16_ohm_m2": 19.7, "lowest_plasma_frequency_eV": 3.1, "highest_plasma_frequency_eV": 5.1, "resistivity_times_mean_free_path_along_best_axis_1e-16_ohm_m2": 16.1, "resistivity_times_mean_free_path_along_worst_axis_1e-16_ohm_m2": 35.7}, "structure": {"cell": {"a": 4.554, "c": 4.785}, "sites": [["Sr", "1a", 0, 0, 0], ["Ga", "1d", "1/3", "2/3", 0.5], ["Sn", "1f", "2/3", "1/3", 0.5]], "relaxed_in": "r²SCAN", "starting_structure": "a guess, made by putting other elements into another crystal's structure, and relaxing or resizing it with learned potentials"}, "ground_state": {"method": "r²SCAN", "program": "dft", "energy_above_hull_meV_per_atom": 63, "magnetic_order": "none"}, "notes_on_the_results": {"notes": ["The plasma frequency is 5.10 eV in the ab plane and 3.10 along c, with a root mean square of 4.53. On their own k-mesh, these sums have 0.36 states per eV and atom at the Fermi level.", "The resistivity times λ is 16.1 × 10⁻¹⁶ Ω m² in the ab plane and 35.7 along c, with a harmonic mean of 19.7.", "The remaining notes are on the crystal's structure and ground state.", "The crystal lies 63 meV per atom above another structure of this formula, a measured one (COD 1539879) in space group P6_3/mmc."]}, "run_times": {"this_property": ["r²SCAN single point with band energies, 3 runs (3 atoms, 648 k-points): from 9 s (bands at 84 k-points) to 17 s (bands at 216 k-points) on 4 vCPUs (Intel Xeon), summing to 42 s.", "BoltzTraP2, band interpolation and Boltzmann transport, 2 runs (3 atoms, 2 bands): 7 s (84 irreducible k-points) and 7 s (216 irreducible k-points) on 4 vCPUs (AMD EPYC).", "Together these used 3.7 vCPU-minutes."]}}